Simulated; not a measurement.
{"material": "amorphous Hf₃₇Ti₂₉Si₁₇Y₁₇ oxide", "family": "amorphous high-κ oxides", "design": {"base": "Hf", "second": "Si", "second_percent": 17, "third": "Y", "third_percent": 17, "fourth": "Ti", "fourth_percent": 29, "nitrogen": 0}, "nominal_atomic_percent": {"Hf": 12.69, "O": 65.69, "Si": 5.83, "Ti": 9.95, "Y": 5.83}, "method": "One cell of this glass, which learned potentials quenched from the melt and DFT then relaxed. One cell's values scatter about the glass's. Springs kept the hot anions from pairing. So fast a quench leaves more disorder than a real glass has, and the composition may really crystallise or unmix. VASP then calculated the cells in r²SCAN+rVV10 at one k-point, without spin. A cell counts as relaxed if no force is over 0.15 eV/Å. A learned potential proposes how the ions follow a strain or a field, and directions in which it slides are pinned. That can leave one cell's modulus a fifth too high. The moduli are Voigt's averages, an upper bound. Neighbours are counted within 1.32 times the cation's usual distance to its three nearest anions, and their means are over the cations. The mean bond length averages each kind of bond's median. The formation energy is from the elements' crystals and molecules, whose runs had their own cutoff and k-meshes, with no correction. The electrons' responses are plain r²SCAN's. The spectrum is of independent electrons on a finer mesh, with the empty bands raised by HSE06's shift. Tauc's line is fitted where α is 30,000 to 200,000 per cm, and no gap is given where it ends well below the cells' lowest transitions. The index is at 633 nm, from ε∞ in a finite field, with that spectrum's dispersion.", "check_against_measurements": {"summary": "Against measurements on dense films and bulk glasses of oxides and oxynitrides, this method's mean error, and its root-mean-square error in a change, were: density 1% low and 5% (45 cases); Young's modulus 18% low and 21% (29 cases); index 1% high and 3% (34 cases); dielectric constant κ 3% low and 37% (76 cases); Tauc gap 13% low and 23% (31 cases, and 1 with no value). Over amorphous materials of all sorts, they were 1% high and 2% for 50 bond lengths, and 1% high and 13% for 53 coordination numbers. No formation energy or thermal conductivity was compared.", "properties": {"density": {"bar": "met", "least_change_taken_as_resolved": "12%"}, "Young's modulus": {"bar": "missed, with an error in a change of 21% (23% among films), against a bar of 11% and 64% for predicting no change", "least_change_taken_as_resolved": "26%"}, "refractive index": {"bar": "missed, with an error in a change of 4.1% among films, against a bar of 3.5% and 19% for predicting no change", "least_change_taken_as_resolved": "7%"}, "dielectric constant κ": {"bar": "missed, with an error in a change of 37% (45% among films), against a bar of 15% and 90% for predicting no change", "least_change_taken_as_resolved": "57%"}, "Tauc gap": {"bar": "missed, with an error in a change of 23%, against a bar of 9% and 39% for predicting no change", "least_change_taken_as_resolved": "26%"}, "mean bond length": {"bar": "missed, with an error in a change of 2.7% among films, against a bar of 2% and 22% for predicting no change", "least_change_taken_as_resolved": "4%"}, "mean coordination number": {"bar": "missed, with an error in a change of 13% (15% among films), against a bar of 10% and 69% for predicting no change", "least_change_taken_as_resolved": "17%"}}}, "atoms_in_the_cell": {"Hf": 13, "O": 67, "Si": 6, "Ti": 10, "Y": 6}, "density_g_per_cm3": 6.061, "youngs_modulus_gpa": 132.364, "mean_coordination": 5.771, "mean_bond_length_angstrom": 2.041, "formation_energy_ev_per_atom": -3.5, "static_dielectric_constant": 17.019, "refractive_index": 2.054, "tauc_gap_ev": 4.411, "bulk_modulus_gpa": 119.609, "shear_modulus_gpa": 50.307, "electronic_dielectric_constant": 4.071, "hse06_gap_between_levels_at_gamma_ev": 4.15, "failures": [], "structure_from_the_learned_potential": {"cubic_cell_side_angstrom": 10.82, "positions_angstrom": {"Hf": [[2.47, 2.207, 5.259], [4.004, 3.79, 2.632], [3.432, 2.074, 8.569], [8.804, 9.382, 7.421], [3.742, 9.166, 8.042], [1.777, 5.869, 4.644], [0.585, 10.072, 10.336], [5.379, 7.05, 5.595], [10.655, 0.566, 2.91], [8.131, 2.559, 2.402], [6.233, 3.097, 10.318], [8.148, 10.603, 1.039], [0.907, 7.717, 7.202]], "O": [[3.786, 0.612, 1.687], [6.75, 9.251, 0.675], [8.562, 8.068, 9.018], [4.697, 3.556, 8.983], [5.723, 10.345, 3.729], [5.307, 1.229, 9.849], [0.643, 3.12, 5.735], [6.696, 6.167, 1.532], [2.62, 1.889, 10.406], [7.51, 2.03, 8.892], [0.373, 9.401, 3.443], [6.895, 5.068, 8.967], [10.793, 9.299, 8.348], [9.806, 2.558, 3.8], [1.194, 0.461, 1.176], [2.264, 2.921, 1.775], [10.078, 3.181, 9.344], [1.484, 7.093, 2.713], [8.818, 6.368, 10.677], [7.882, 3.824, 0.763], [2.64, 7.463, 8.215], [1.655, 1.086, 3.669], [7.221, 6.407, 6.576], [9.103, 10.805, 10.097], [7.008, 1.41, 1.11], [5.562, 4.614, 3.715], [0.451, 0.881, 9.158], [6.353, 1.114, 6.214], [5.062, 3.393, 1.063], [4.328, 0.317, 7.873], [9.646, 1.605, 1.461], [9.772, 7.846, 6.376], [1.943, 3.728, 8.612], [3.259, 0.145, 5.231], [2.52, 9.864, 9.837], [3.751, 6.799, 4.359], [4.954, 5.7, 7.047], [1.44, 5.729, 6.596], [3.076, 9.371, 3.328], [10.458, 4.699, 1.288], [4.829, 8.644, 6.429], [8.099, 4.774, 3.186], [7.058, 10.102, 8.216], [6.766, 6.904, 4.059], [3.616, 7.935, 0.956], [9.41, 7.132, 2.639], [4.287, 2.117, 3.917], [1.48, 7.897, 5.23], [0.246, 10.815, 5.5], [5.09, 8.64, 9.377], [2.259, 5.622, 10.61], [3.68, 5.728, 1.991], [6.648, 3.824, 6.506], [8.483, 0.165, 3.19], [10.664, 6.393, 8.643], [9.299, 4.414, 5.935], [6.976, 2.128, 4.061], [2.687, 4.129, 4.313], [1.958, 1.468, 7.157], [1.916, 9.61, 6.896], [7.884, 9.687, 5.623], [0.027, 8.003, 10.776], [10.782, 5.161, 4.129], [9.48, 0.599, 7.417], [4.718, 6.092, 10.238], [10.057, 9.793, 1.4], [4.097, 2.74, 6.426]], "Si": [[6.653, 5.619, 3.034], [10.272, 3.729, 4.806], [2.501, 1.437, 1.134], [6.521, 5.165, 7.416], [9.8, 7.247, 9.725], [3.546, 6.324, 0.471]], "Ti": [[5.74, 2.697, 5.443], [0.648, 0.201, 7.348], [10.72, 8.145, 2.108], [6.216, 0.765, 8.121], [3.19, 7.652, 2.771], [1.686, 9.789, 4.889], [9.339, 1.498, 9.067], [4.066, 0.209, 3.597], [8.865, 5.33, 1.375], [7.207, 0.164, 4.596]], "Y": [[1.058, 3.729, 10.747], [3.345, 5.391, 8.546], [10.815, 4.317, 7.631], [6.653, 7.203, 10.295], [4.739, 10.072, 0.118], [8.862, 6.468, 4.959]]}}, "structure_relaxed_by_dft": {"cubic_cell_side_angstrom": 10.781, "positions_angstrom": {"Hf": [[2.46, 2.206, 5.241], [3.99, 3.776, 2.623], [3.42, 2.067, 8.547], [8.772, 9.364, 7.428], [3.728, 9.143, 8.019], [1.772, 5.85, 4.618], [0.584, 10.043, 10.303], [5.367, 7.011, 5.583], [10.623, 0.572, 2.891], [8.087, 2.534, 2.354], [6.212, 3.14, 10.242], [8.14, 10.533, 1.036], [0.899, 7.694, 7.179]], "O": [[3.784, 0.606, 1.691], [6.735, 9.189, 0.674], [8.541, 8.031, 8.993], [4.656, 3.579, 8.938], [5.717, 10.279, 3.694], [5.258, 1.275, 9.783], [0.626, 3.1, 5.695], [6.638, 6.133, 1.536], [2.619, 1.894, 10.385], [7.466, 2.027, 8.861], [0.37, 9.376, 3.428], [6.883, 5.003, 8.96], [10.756, 9.286, 8.326], [9.765, 2.541, 3.748], [1.191, 0.461, 1.178], [2.256, 2.918, 1.794], [10.011, 3.192, 9.318], [1.487, 7.062, 2.706], [8.784, 6.346, 10.663], [7.849, 3.809, 0.744], [2.618, 7.456, 8.212], [1.667, 1.084, 3.653], [7.206, 6.378, 6.579], [9.062, 10.721, 10.029], [6.97, 1.356, 1.087], [5.537, 4.589, 3.758], [0.442, 0.909, 9.142], [6.34, 1.098, 6.153], [5.069, 3.379, 1.07], [4.322, 0.324, 7.824], [9.601, 1.58, 1.404], [9.74, 7.831, 6.376], [1.91, 3.691, 8.574], [3.256, 0.141, 5.226], [2.52, 9.872, 9.791], [3.742, 6.765, 4.351], [4.936, 5.672, 7.038], [1.453, 5.706, 6.578], [3.042, 9.344, 3.314], [10.415, 4.652, 1.306], [4.801, 8.611, 6.395], [8.058, 4.743, 3.177], [7.01, 10.064, 8.189], [6.749, 6.891, 4.05], [3.595, 7.914, 0.946], [9.373, 7.113, 2.637], [4.28, 2.107, 3.906], [1.473, 7.871, 5.208], [0.244, 0.01, 5.484], [5.072, 8.618, 9.355], [2.23, 5.591, 10.586], [3.68, 5.711, 1.986], [6.633, 3.787, 6.498], [8.474, 0.142, 3.163], [10.631, 6.352, 8.615], [9.243, 4.397, 5.894], [6.954, 2.096, 4.019], [2.684, 4.112, 4.311], [1.948, 1.472, 7.131], [1.907, 9.588, 6.874], [7.856, 9.639, 5.61], [0.048, 7.961, 10.736], [10.736, 5.151, 4.101], [9.439, 0.63, 7.396], [4.695, 6.06, 10.183], [10.045, 9.75, 1.377], [4.105, 2.722, 6.405]], "Si": [[6.615, 5.594, 3.04], [10.218, 3.715, 4.763], [2.499, 1.433, 1.149], [6.497, 5.13, 7.406], [9.771, 7.202, 9.702], [3.528, 6.301, 0.46]], "Ti": [[5.724, 2.701, 5.396], [0.64, 0.218, 7.327], [10.698, 8.105, 2.1], [6.189, 0.777, 8.051], [3.199, 7.628, 2.76], [1.683, 9.757, 4.874], [9.292, 1.503, 9.06], [4.064, 0.201, 3.594], [8.835, 5.306, 1.386], [7.193, 0.145, 4.566]], "Y": [[1.037, 3.688, 10.702], [3.285, 5.376, 8.489], [10.759, 4.291, 7.589], [6.616, 7.192, 10.267], [4.777, 10.092, 0.111], [8.837, 6.466, 4.949]]}}, "run_times": ["melt and quench on the learned potential PET-MAD-S 1.6 (with VASP's single points, to correct its pressure), 6 runs (99 to 102 atoms): 5,572 to 12,157 s each on 4 vCPUs (AMD EPYC).", "r²SCAN+rVV10 relaxation in VASP, 6 runs (99 to 102 atoms): 360 to 5,003 s each on 16 vCPUs (AMD EPYC).", "r²SCAN response to a field in VASP, 4 runs (102 atoms): 1,474 to 2,103 s each on 16 vCPUs (AMD EPYC).", "r²SCAN+rVV10 force constants in VASP, 4 runs (102 atoms): 378 to 915 s each on 16 vCPUs (AMD EPYC).", "r²SCAN+rVV10 elastic constants in VASP, 6 runs (99 to 102 atoms): 601 to 1,769 s each on 16 vCPUs (AMD EPYC).", "HSE06 levels in VASP, 4 runs (102 atoms): 335 to 439 s each on 16 vCPUs (AMD EPYC).", "r²SCAN optical spectrum in VASP, 4 runs (102 atoms): 791 to 1,376 s each on 16 vCPUs (AMD EPYC)."]}